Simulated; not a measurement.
{"formula": "Mg3Pd6Al", "space_group": "P2_1/m", "property": "relaxed structure and formation energy", "method": {"name": "r²SCAN", "program": "dft", "known_error": "On alloys and other crystals with few anions or none in our tests, it missed measured formation enthalpies by 0.05 eV per atom and volumes by 1.5% on average. Its competing phases and elements may have used any of our builds. Put on one zero, their energies agreed within 0.13 meV per atom in nine of ten, but about one magnetic run in fifty ended in another state."}, "notes": ["A learned potential took the relaxation's first steps, and DFT finished it. No distortion of lower symmetry was looked for, except any that an order of spins or orbitals brings, so the crystal may be unstable against one.", "The hull is built from a list of measured and predicted phases of these elements, in the same method. Most of those were relaxed by a learned potential and then loosely by DFT, which in a few left the potential's cell as it was.", "In our tests the cohesive energies of 22 transition metals missed by 0.4 eV per atom on average, and a compound carries its elements' errors in proportion.", "The states at the Fermi level are averaged over about 0.1 eV.", "A label such as Mg1 counts that element's sites, in the structure's order.", "The formation energy is relative to hcp Mg, fcc Pd (ferromagnetic in r²SCAN, unlike the real metal; the moments lower that metal by about 10 meV per Pd atom) and fcc Al.", "Our list of phases has no other structure of this formula, so none was compared."], "structure": {"cell": {"a": 7.492, "b": 4.497, "c": 9.556, "beta": 109.45}, "sites": [["Mg", "2e", 0.0334, 0.25, 0.3853], ["Mg", "2e", 0.2799, 0.25, 0.9889], ["Mg", "2e", 0.8668, 0.25, 0.7905], ["Pd", "2e", 0.167, 0.25, 0.6803], ["Pd", "2e", 0.3539, 0.25, 0.3083], ["Pd", "2e", 0.5667, 0.25, 0.8682], ["Pd", "2e", 0.6502, 0.25, 0.1813], ["Pd", "2e", 0.7385, 0.25, 0.495], ["Pd", "2e", 0.9589, 0.25, 0.0844], ["Al", "2e", 0.4534, 0.25, 0.592]], "relaxed_in": "r²SCAN", "before_relaxation": {"source": "a calculated one from the Alexandria database", "space_group": "P2_1/m", "cell": {"a": 7.592, "b": 4.528, "c": 9.637, "beta": 109.6}, "sites": [["Mg", "2e", 0.0324, 0.25, 0.3849], ["Mg", "2e", 0.2809, 0.25, 0.9886], ["Mg", "2e", 0.8671, 0.25, 0.7898], ["Pd", "2e", 0.1681, 0.25, 0.6797], ["Pd", "2e", 0.3531, 0.25, 0.3089], ["Pd", "2e", 0.5675, 0.25, 0.868], ["Pd", "2e", 0.6502, 0.25, 0.1809], ["Pd", "2e", 0.7386, 0.25, 0.4952], ["Pd", "2e", 0.9586, 0.25, 0.0839], ["Al", "2e", 0.4529, 0.25, 0.5921]]}}, "values": {"formation_energy_eV_per_atom": -0.694, "energy_above_hull_meV_per_atom": 58, "cohesive_energy_eV_per_atom": 4.03, "band_gap_eV": 0.0, "states_at_fermi_level_per_eV_per_atom": 0.3, "unenhanced_sommerfeld_coefficient_mJ_per_K2_per_mol_of_atoms": 0.72, "density_g_per_cm3": 8.08, "volume_Å3_per_atom": 15.18, "magnetic_order": "none", "dimensions_of_bonding": 3, "is_polar": false, "nearest_neighbours_Å": {"Pd–Al": 2.49, "Mg–Pd": 2.59, "Pd–Pd": 2.72}, "neighbours": {"Mg1": "9 Pd at 2.66 to 2.88 Å, 2 Mg at 3.05 Å and 1 Al at 3.11 Å", "Mg2": "11 Pd at 2.68 to 2.92 Å and 1 Mg at 3.04 Å", "Mg3": "8 Pd at 2.59 to 2.78 Å, 3 Mg (1 at 3.04 and 2 at 3.05 Å) and 1 Al at 3.05 Å", "Pd1": "1 Al at 2.55 Å, 5 Mg (3 at 2.66 and 2 at 2.78 Å) and 6 Pd at 2.73 to 3.11 Å", "Pd2 and Pd5": "3 Al at 2.56 to 2.67 Å, 4 Mg at 2.66 to 2.91 Å and 7 Pd at 2.84 to 3.15 Å", "Pd3": "1 Al at 2.49 Å, 4 Mg (1 at 2.59, 2 at 2.68 and 1 at 2.76 Å) and 7 Pd at 2.72 to 2.99 Å [anticuboctahedron]", "Pd4": "8 Pd at 2.72 to 2.86 Å and 4 Mg (1 at 2.77, 1 at 2.88 and 2 at 2.92 Å) [anticuboctahedron]", "Pd6": "7 Mg at 2.66 to 2.84 Å and 5 Pd at 2.76 to 3.02 Å [anticuboctahedron]", "Al": "8 Pd at 2.49 to 2.67 Å, 2 Mg at 3.05 and 3.11 Å and 2 Al at 3.08 Å"}, "lowest_mixture_of_other_formulas": [{"formula": "Mg2Pd5Al", "space_group": "Pbam", "share_of_atoms": 0.8, "formation_energy_eV_per_atom": -0.762, "structure_is_from": "Alexandria"}, {"formula": "MgPd", "space_group": "Pm-3m", "share_of_atoms": 0.2, "formation_energy_eV_per_atom": -0.717, "structure_is_from": "the Materials Project"}], "energy_above_that_mixture_meV_per_atom": 58}, "notes_on_the_results": {"notes": ["No lower state came from starting with parallel spins."]}, "run_times": {"relaxation_and_ground_state": ["The learned potential PET-MAD, first guess at the structure, which DFT may not use (20 atoms): 15 s on 4 vCPUs (AMD EPYC).", "r²SCAN single point (20 atoms, 36 k-points, spin-polarised): 46 s on 4 vCPUs (Intel Xeon).", "r²SCAN single point, 4 runs (20 atoms): from 13 s (120 k-points, light settings) to 40 s (280 k-points) on 16 vCPUs (Intel Xeon), summing to 91 s.", "r²SCAN relaxation, 2 runs (20 atoms): 34 s (120 k-points, 5 steps) and 39 s (280 k-points, 4 steps) on 16 vCPUs (Intel Xeon).", "r²SCAN single point with band energies (20 atoms, 144 k-points, bands at 234 k-points): 51 s on 16 vCPUs (Intel Xeon).", "Together these used 61 vCPU-minutes."]}}